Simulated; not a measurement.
{"reaction": "[Mo(H₂O)₆]³⁺ + C₆H₅O₇³⁻ ⇌ [Mo(C₆H₅O₇)(H₂O)₃] + 3 H₂O", "what": "Binding of C₆H₅O₇³⁻, to give Mo(III) with 1 × citrate, at a net charge of 0", "ligand": {"name": "citrate", "as_a_neutral_molecule": "C₆H₈O₇", "SMILES_without_its_movable_protons,_and_with_its_donors_numbered": "[O-:1]C(CC([O-:4])=[O:5])(CC([O-:6])=[O:7])C([O-:2])=[O:3]"}, "about": "An equilibrium in water at 25 °C and infinite dilution, of the sort that decides what wet etches, cleans and polishes dissolve and keep in solution. A complex here has one central atom, and is given in its lowest form found, with whatever number of bound waters that has. Ions and ligands are crossed to fill series, so many of these species would really precipitate, polymerise or react further, or form too slowly to be seen, and none of that is considered.", "series": ["Binding of C₆H₅O₇³⁻, to give M(III) with 1 × citrate, at a net charge of 0", "Binding of L, with a charge of −3, to give Mo(III) with 1 × L, at a net charge of 0", "Binding of C₆H₅O₇³⁻, to give Mo(III) with n × citrate, at a net charge of +3 − 3n"], "method": {"solvent": "There are two models of the water, both inside a continuum. The fuller one gives each solute 12 explicit outer waters, beyond any that are bound to its centre. The other has no outer waters. The continuum has no hydrogen bonds, and hydrates small or highly charged ions too weakly, so without outer waters a reaction that neutralises charge is often too favourable by many powers of ten.", "structures": "The learned potential OrbMol-v2, with a cheap continuum and corrections from DFT, searched the number of bound waters, the donors, the protons' places, the shape and the conformation. The lowest forms were then relaxed in B3LYP-D4 by PySCF, in C-PCM water with SMD's radii, with def2-SVP on H to F, def2-TZVP on heavier atoms (less the main groups' f functions), and diffuse functions on N, chalcogens and halogens. They were ranked by their free energy in ωB97M-V, the main method, less 8 kJ/mol for each bound water, which is our estimate of its gain from outer waters. The lowest was given outer waters, as were any close second and any likely form with one or two more bound waters, which may last only among outer ones. The lowest of those was then taken, by that method and the potential's vibrations, or by DFT's own where those were in doubt. It's used in every method. The model with no outer waters uses the form from which that cluster was begun, which needn't be its own lowest. Except under its clusters, a species is described below as it is with no outer waters.", "outer_waters": "The learned potential searched about 250 arrangements of the outer waters on that form, and B3LYP-D4 relaxed the whole of the likeliest cluster in which the solute keeps its protons and ligands. Its vibrations are from one-sided differences of DFT's forces, less the potential's estimate of their anharmonic error. A solute X has the chemical potential of X(H₂O)₁₂, less that of (H₂O)₁₂ at a twelfth of the liquid's concentration. One minimum so stands for the liquid's many arrangements. Bound waters may come off as it relaxes, which leaves more than 12 outer ones, and those further ones are subtracted at water's own chemical potential. The solute's conformation isn't searched again among the waters, so it may keep an inner hydrogen bond that they would really open. A free ligand, or an ion with only water's ligands, usually has the mean of two or three independent searches. Any CCSD(T) value with outer waters is ωB97M-V's, plus what CCSD(T) changes in the reaction without them, in which each proton is for this counted as H₃O⁺ less H₂O. There is none if a species has another form among the waters.", "free_energies": "All methods share the terms for nuclear motion: a rigid rotor with B3LYP-D4's unscaled harmonic vibrations, from differences of its forces, with Grimme's free-rotor entropy for modes under about 100 cm⁻¹. Small imaginary wavenumbers, which waters' nearly free turns often give, count as real. The terms include the spin's multiplicity and the symmetry number, which for a complex and its clusters is that of its donors on the nearest ideal polyhedron, halved if it's chiral and its ligand isn't. A linear complex has the whole molecule's, if that is larger. Other forms, conformers and orbital degeneracy aren't counted. Solutes are at 1 mol/L, and water is the pure liquid.", "stand_ins": "So it searched again, with a closed-shell element standing in for the centre, for the outer waters of [Mo(H₂O)₆]³⁺, and for the outer waters of [Mo(C₆H₅O₇)(H₂O)₃]. DFT relaxed both results with the real element, and the second was taken if it was clearly lower or a new form.", "energies": "Final energies are single points by PySCF, in the def2-TZVPD basis with density fitting, in SMD's continuum of water at 25 °C, with SMD18's radii for Br and I and at least 2 Å for each metal. Elements past Kr have def2's scalar-relativistic core potentials, and there is no other relativity, no spin–orbit coupling and no counterpoise correction. The second continuum is C-PCM, with 1.2 times the van der Waals radii (1.32 Å for H, and at least 2.4 Å for metals) and no surface tensions. The values in a vacuum are on the same structures. There most ions with two or more negative charges don't bind their last electrons, which only the basis holds in. Open shells are unrestricted. Several fillings of the centre's open shell were tried where its levels lie close.", "water": "With outer waters, a water molecule's chemical potential is the step from (H₂O)₁₂ to (H₂O)₁₃, by the means of about 16 searches of each. Without them, it's that of one molecule in the continuum, at 55.34 mol/L.", "properties": "Charges, spins and Wiberg's bond orders are of ωB97M-V's orbitals in SMD, in intrinsic atomic orbitals that are built on the free atoms' Hartree–Fock orbitals. The frontier levels are that calculation's too, where the lowest empty one is often a diffuse state, and the dipole is about the centre of mass.", "tests": "Of 464 species that were searched again with twice the starts, 13 came out over 14 kJ/mol lower with outer waters, which is 2.5 powers of ten in a constant, and 13 as much higher. The largest fall was 25 kJ/mol. Of 925 searches of outer waters on ions that had several, 1 ended over 25 kJ/mol above their middle one, or the lower of two. Such a stray is left out, but wouldn't be noticed in a complex with a ligand, which nearly always has only one. In 189 reactions with no outer waters, ωB97M-V/def2-QZVPPD was 2.9 kJ/mol from the main method on average (4.2% of their free energies' mean size). In 189 reactions with no outer waters, ωB97M-V by Psi4 was 0.9 kJ/mol from the main method on average (1.3% of their free energies' mean size).", "runs": "The runs below include those on rival forms, whose warnings needn't apply to the forms that are used."}, "results": [{"model": "with 12 outer waters", "equation": "[Mo(H₂O)₆]³⁺ + C₆H₅O₇³⁻ ⇌ [Mo(C₆H₅O₇)(H₂O)₃] + 3 H₂O", "known_error": "Against 553 binding constants that were measured, or follow from measured constants, ωB97M-V's values with 12 outer waters were 2.5 powers of ten off on average (50% of their mean size), with a mean error of +1.8. The other methods' average misses were: PBE0-D3(BJ) 3.3, r²SCAN-D4 2.9, CCSD(T) 2.5 (on 131). Between like-charged cases that differ only in the ion or the ligand, the 2741 changes were off by 67% of their measured mean size, and 92% of the 1754 of a power of ten or more had the right sign. Within one oxidation state, the 2708 changes were off by 67% of their measured mean size, and 92% of the 1736 of a power of ten or more had the right sign. The check of ωB97M-V, whose marks were 2 powers of ten, 50% and 85%, was missed. For the 80 with a ligand that we class, like this one, as binding by three or more donors, the mean error was +6.2, with a standard deviation of 4.0. For the 7 with this case's charges, the mean error was +5.8, with a standard deviation of 2.9. For the 14 with this ligand, the mean error was +4.2, with a standard deviation of 1.5. Too few have this ion to give an error for those.", "scatter": "Independent searches of one solute's outer waters scatter by about 6 kJ/mol, which here is a standard deviation of about 1.3 in the value.", "log₁₀ K of binding": {"ωB97M-V": 17.5, "PBE0-D3(BJ)": 21.5, "r²SCAN-D4": 20.5}, "agreement": "The 3 methods agree in sign, and span 4.0, or 23% of ωB97M-V's value. They share the structures and the model of the water, whose errors aren't in that spread."}, {"model": "with no outer waters", "equation": "[Mo(H₂O)₆]³⁺ + C₆H₅O₇³⁻ ⇌ [Mo(C₆H₅O₇)(H₂O)₃] + 3 H₂O", "known_error": "Against 553 binding constants that were measured, or follow from measured constants, ωB97M-V's values with no outer waters were 9.3 powers of ten off on average (185% of their mean size), with a mean error of +9.3. The other methods' average misses were: PBE0-D3(BJ) 10.0, r²SCAN-D4 10.1, LC-ωPBE-D3(BJ) 10.4, CCSD(T) 9.1 (on 188). Between like-charged cases that differ only in the ion or the ligand, the 2741 changes were off by 121% of their measured mean size, and 93% of the 1754 of a power of ten or more had the right sign. Within one oxidation state, the 2708 changes were off by 120% of their measured mean size, and 93% of the 1736 of a power of ten or more had the right sign. The check of ωB97M-V, whose marks were 2 powers of ten, 50% and 85%, was missed. For the 80 with a ligand that we class, like this one, as binding by three or more donors, the mean error was +16.8, with a standard deviation of 9.9. For the 7 with this case's charges, the mean error was +27.5, with a standard deviation of 6.1. For the 14 with this ligand, the mean error was +14.1, with a standard deviation of 5.5. Too few have this ion to give an error for those.", "log₁₀ K of binding": {"ωB97M-V": 35.3, "PBE0-D3(BJ)": 38.0, "r²SCAN-D4": 37.7, "LC-ωPBE-D3(BJ)": 36.9}, "agreement": "The 4 methods agree in sign, and span 2.7, or 8% of ωB97M-V's value. They share the structures and the model of the water, whose errors aren't in that spread.", "in_another_continuum": {"ωB97M-V in C-PCM": 54.7}}], "free_energy's_parts_kJ_per_mol": {"ωB97M-V energy in a vacuum": -3322.6, "ωB97M-V SMD solvation": 3161.3, "B3LYP-D4 nuclear motion, with spin and symmetry": -40.4, "total with no outer waters": -201.8, "ωB97M-V change to the model with outer waters": 102.1, "total with 12 outer waters": -99.7}, "species": [{"species": "[Mo(H₂O)₆]³⁺", "spin": "quartet", "spins_tried": ["quartet"], "ωB97M-V_⟨S²⟩": 3.757, "coordination_number": 6, "shape": "octahedral", "bonds_to_the_centre": [{"donor": "H₂O", "B3LYP-D4_lengths_Å": [2.133, 2.134, 2.134, 2.136, 2.136, 2.136], "ωB97M-V_bond_orders": [0.38, 0.38, 0.38, 0.38, 0.38, 0.38]}], "ωB97M-V_charges_e": {"Mo": 1.62, "H₂O, on average": 0.23}, "ωB97M-V_spin_on_the_centre": 2.89, "most_positive_proton": {"on": "O", "ωB97M-V_charge_e": 0.454, "B3LYP-D4_bond_length_Å": 0.974}, "ωB97M-V_levels_eV": {"highest filled": -9.803, "lowest empty": 0.199}, "ωB97M-V_dipole_D": 5.13, "ωB97M-V_SMD_solvation_energy_kJ_per_mol": -1944.8, "B3LYP-D4_zero_point_energy_kJ_per_mol": 392.1, "symmetry_number": 24, "searched": {"relaxations by the learned potential": 264, "constitutions ranked by DFT": 4, "forms that DFT began to relax": 4}, "its_clusters_with_outer_waters": [{"hydrogen_bonds_given_to_the_outer_waters": 12, "hydrogen_bonds_taken_from_them": 3, "ωB97M-V_charge_on_them_e": 0.94, "B3LYP-D4_bonds_to_the_centre_Å": {"H₂O": [2.128, 2.128, 2.134, 2.15, 2.156, 2.162]}, "ωB97M-V_chemical_potential_less_that_with_no_outer_waters_kJ_per_mol": -83.3}, {"hydrogen_bonds_given_to_the_outer_waters": 12, "hydrogen_bonds_taken_from_them": 3, "ωB97M-V_charge_on_them_e": 0.89, "B3LYP-D4_bonds_to_the_centre_Å": {"H₂O": [2.122, 2.141, 2.144, 2.147, 2.154, 2.155]}, "ωB97M-V_chemical_potential_less_that_with_no_outer_waters_kJ_per_mol": -73.2}, {"hydrogen_bonds_given_to_the_outer_waters": 12, "hydrogen_bonds_taken_from_them": 3, "ωB97M-V_charge_on_them_e": 0.94, "B3LYP-D4_bonds_to_the_centre_Å": {"H₂O": [2.114, 2.132, 2.141, 2.143, 2.169, 2.171]}, "ωB97M-V_chemical_potential_less_that_with_no_outer_waters_kJ_per_mol": -76.7}]}, {"species": "C₆H₅O₇³⁻", "spin": "singlet", "the_ligands'_movable_protons_are_on": {"alcohol O": 1}, "most_positive_proton": {"on": "O", "ωB97M-V_charge_e": 0.385, "B3LYP-D4_bond_length_Å": 0.98}, "ωB97M-V_most_negative_donor's_charge_e": -0.79, "ωB97M-V_levels_eV": {"highest filled": -9.117, "lowest empty": 1.081}, "ωB97M-V_dipole_D": 4.81, "ωB97M-V_SMD_solvation_energy_kJ_per_mol": -1658.4, "B3LYP-D4_zero_point_energy_kJ_per_mol": 300.8, "symmetry_number": 1, "searched": {"relaxations by the learned potential": 264, "constitutions ranked by DFT": 3, "forms that DFT began to relax": 4}, "its_clusters_with_outer_waters": [{"hydrogen_bonds_given_to_the_outer_waters": 0, "hydrogen_bonds_taken_from_them": 10, "ωB97M-V_charge_on_them_e": -0.82, "ωB97M-V_chemical_potential_less_that_with_no_outer_waters_kJ_per_mol": -39.9}, {"hydrogen_bonds_given_to_the_outer_waters": 0, "hydrogen_bonds_taken_from_them": 12, "ωB97M-V_charge_on_them_e": -0.9, "ωB97M-V_chemical_potential_less_that_with_no_outer_waters_kJ_per_mol": -43.4}, {"hydrogen_bonds_given_to_the_outer_waters": 0, "hydrogen_bonds_taken_from_them": 12, "ωB97M-V_charge_on_them_e": -0.86, "ωB97M-V_chemical_potential_less_that_with_no_outer_waters_kJ_per_mol": -43.7}]}, {"species": "[Mo(C₆H₅O₇)(H₂O)₃]", "spin": "quartet", "spins_tried": ["quartet"], "ωB97M-V_⟨S²⟩": 3.759, "coordination_number": 6, "shape": "octahedral", "opposite_each_other": ["H₂O and alcohol O of C₆H₅O₇", "H₂O and carboxyl O (like atom 2) of C₆H₅O₇", "H₂O and carboxyl O (like atom 4) of C₆H₅O₇"], "bonds_to_the_centre": [{"donor": "alcohol O of C₆H₅O₇", "B3LYP-D4_lengths_Å": [2.027], "ωB97M-V_bond_orders": [0.57]}, {"donor": "carboxyl O (like atom 4) of C₆H₅O₇", "B3LYP-D4_lengths_Å": [2.069], "ωB97M-V_bond_orders": [0.47]}, {"donor": "carboxyl O (like atom 2) of C₆H₅O₇", "B3LYP-D4_lengths_Å": [2.077], "ωB97M-V_bond_orders": [0.47]}, {"donor": "H₂O", "B3LYP-D4_lengths_Å": [2.196, 2.197, 2.214], "ωB97M-V_bond_orders": [0.3, 0.3, 0.28]}], "ωB97M-V_charges_e": {"Mo": 1.46, "C₆H₅O₇": -2.0, "H₂O, on average": 0.18}, "ωB97M-V_spin_on_the_centre": 2.83, "the_ligands'_movable_protons_are_on": {"carboxyl O (like atom 4)": 1}, "most_positive_proton": {"on": "O", "ωB97M-V_charge_e": 0.445, "B3LYP-D4_bond_length_Å": 0.972}, "ωB97M-V_levels_eV": {"highest filled": -8.139, "lowest empty": 0.52}, "ωB97M-V_dipole_D": 28.21, "ωB97M-V_SMD_solvation_energy_kJ_per_mol": -349.6, "B3LYP-D4_zero_point_energy_kJ_per_mol": 503.7, "symmetry_number": 0.5, "searched": {"relaxations by the learned potential": 308, "constitutions ranked by DFT": 32, "forms that DFT began to relax": 9}, "B3LYP-D4_harmonic_wavenumbers_cm⁻¹": "73i 71i 54 58 75 76 86 96 102 104 113 116 128 163 203 229 235 269 302 318 334 350 352 365 369 394 406 415 436 457 516 547 566 588 604 614 627 634 682 728 747 823 855 895 905 937 955 998 1061 1095 1158 1201 1262 1294 1316 1339 1360 1364 1392 1398 1498 1577 1577 1582 1622 1672 1741 2749 3053 3060 3119 3157 3724 3728 3730 3797 3802 3805", "B3LYP-D4_atoms_Å": "Mo 0.000 0.000 0.000; O 1.929 -0.282 0.556; C 2.363 -1.581 0.169; C 1.846 -2.632 1.168; C 0.342 -2.696 1.435; O -0.426 -1.717 1.073; O -0.106 -3.683 2.037; C 3.901 -1.605 0.141; C 4.532 -0.502 -0.690; O 5.587 -0.640 -1.290; O 3.892 0.659 -0.700; C 1.780 -1.888 -1.243; O 0.701 -1.224 -1.525; O 2.302 -2.706 -2.001; H 2.317 -2.423 2.143; H 2.177 -3.637 0.868; H 4.275 -2.573 -0.211; H 4.262 -1.461 1.173; O -0.609 1.268 1.688; O 0.439 1.784 -1.202; O -2.092 0.149 -0.707; H 3.025 0.539 -0.170; H 0.084 1.789 2.126; H -1.357 1.874 1.549; H 0.355 2.647 -0.760; H 1.307 1.791 -1.640; H -2.361 0.956 -1.178; H -2.798 -0.037 -0.064", "its_clusters_with_outer_waters": [{"hydrogen_bonds_given_to_the_outer_waters": 6, "hydrogen_bonds_taken_from_them": 7, "ωB97M-V_charge_on_them_e": 0.12, "B3LYP-D4_bonds_to_the_centre_Å": {"alcohol O of C₆H₅O₇": [2.057], "carboxyl O (like atom 4) of C₆H₅O₇": [2.073], "carboxyl O (like atom 2) of C₆H₅O₇": [2.104], "H₂O": [2.157, 2.174, 2.18]}, "ωB97M-V_chemical_potential_less_that_with_no_outer_waters_kJ_per_mol": -45.0}], "the_first_cluster's_B3LYP-D4_atoms_Å": "Mo 0.000 0.000 0.000; O 1.959 -0.056 0.625; C 2.454 -1.389 0.568; C 1.966 -2.197 1.785; C 0.459 -2.289 2.011; O -0.342 -1.485 1.405; O 0.031 -3.136 2.819; C 3.993 -1.342 0.551; C 4.576 -0.445 -0.522; O 5.682 -0.626 -1.018; O 3.845 0.597 -0.880; C 1.919 -2.048 -0.738; O 0.833 -1.517 -1.196; O 2.501 -2.999 -1.267; H 2.384 -1.723 2.689; H 2.368 -3.220 1.750; H 4.424 -2.345 0.447; H 4.334 -0.929 1.515; O -0.653 1.519 1.384; O 0.360 1.624 -1.409; O -2.024 -0.252 -0.753; H 2.974 0.566 -0.340; H -0.275 2.408 1.189; H -1.633 1.611 1.580; H 0.652 2.424 -0.897; H 1.059 1.467 -2.123; H -2.365 0.555 -1.219; H -2.691 -0.543 -0.076; O -2.731 -2.982 2.853; H -1.741 -3.029 2.874; H -3.000 -2.865 3.777; O 2.256 1.302 -3.182; H 2.146 0.524 -3.793; H 2.998 1.058 -2.600; O -3.682 -1.029 1.222; H -3.326 -1.736 1.826; H -4.586 -1.297 1.000; O -0.229 -2.057 -3.664; H -1.019 -1.499 -3.726; H 0.107 -1.915 -2.748; O 2.024 -0.866 -4.796; H 2.754 -1.404 -4.410; H 1.199 -1.302 -4.478; O 2.862 2.226 1.901; H 3.805 2.321 1.633; H 2.593 1.332 1.590; O 0.986 3.477 0.440; H 1.034 4.444 0.434; H 1.764 3.146 0.968; O 5.557 2.490 1.277; H 5.998 3.260 1.666; H 5.983 2.364 0.395; O -3.223 1.572 1.985; H -3.483 0.648 1.750; H -3.758 2.139 1.408; O -2.330 2.023 -2.155; H -1.360 2.081 -2.017; H -2.697 2.792 -1.693; O 6.798 1.965 -1.160; H 6.426 2.477 -1.894; H 6.459 1.053 -1.294; O 4.040 -2.330 -3.529; H 4.727 -1.737 -3.187; H 3.544 -2.613 -2.732"}], "run_times": ["a search by a learned potential (OrbMol-v2, with a cheap continuum), with single points by B3LYP-D4 in C-PCM water in PySCF, 2 runs (3 to 19 atoms): 18 to 160 s each on 8 vCPUs (AMD EPYC).", "relaxation of the likeliest forms by B3LYP-D4 in C-PCM water, in PySCF, 2 runs (18 to 19 atoms): 290 to 375 s each on 8 vCPUs (AMD EPYC).", "a search by a learned potential (OrbMol-v2, with a cheap continuum), with single points and forces by B3LYP-D4 in C-PCM water in PySCF (19 atoms): 157 s on 8 vCPUs (AMD EPYC).", "relaxation of the likeliest forms by B3LYP-D4 in C-PCM water, in PySCF (3 atoms): 17 s on 4 vCPUs (AMD EPYC).", "vibrations by B3LYP-D4 in C-PCM water, in PySCF (3 atoms): 5 s on 4 vCPUs (AMD EPYC).", "def2-TZVPD single points in PySCF, in four functionals in SMD water, and in ωB97M-V also in C-PCM and a vacuum, 9 runs (3 to 19 atoms): 11 to 808 s each on 4 vCPUs (AMD EPYC, Intel Xeon).", "vibrations by B3LYP-D4 in C-PCM water, in PySCF, 2 runs (18 to 19 atoms): 240 to 273 s each on 16 vCPUs (AMD EPYC).", "a search of outer waters by a learned potential (OrbMol-v2, with a cheap continuum), 7 runs (54 to 64 atoms): 555 to 1,425 s each on 32 vCPUs (AMD EPYC, Intel Xeon).", "relaxation with outer waters by B3LYP-D4 in C-PCM water, in PySCF, 9 runs (54 to 55 atoms): 632 to 1,372 s each on 16 vCPUs (AMD EPYC, Intel Xeon).", "a search of outer waters by a learned potential (OrbMol-v2, with a cheap continuum), with a closed-shell stand-in for the centre, 4 runs (55 to 64 atoms): 1,571 to 1,913 s each on 32 vCPUs (AMD EPYC).", "vibrations with outer waters by B3LYP-D4 in C-PCM water, in PySCF, 21 runs (54 to 64 atoms): 1,429 to 6,993 s each on 32 vCPUs (AMD EPYC, Intel Xeon).", "def2-TZVPD single points in PySCF, in three functionals in SMD water, 3 runs (55 atoms): 1,225 to 1,323 s each on 16 vCPUs (AMD EPYC).", "a search by a learned potential (OrbMol-v2, with a cheap continuum), with single points by B3LYP-D4 in C-PCM water in PySCF (18 atoms): 146 s on 16 vCPUs (Intel Xeon).", "def2-TZVPD single points in PySCF, in three functionals in SMD water, 4 runs (54 to 64 atoms): 712 to 2,738 s each on 32 vCPUs (AMD EPYC, Intel Xeon).", "a search by a learned potential (OrbMol-v2, with a cheap continuum), with single points and forces by B3LYP-D4 in C-PCM water in PySCF (34 atoms): 3,663 s on 16 vCPUs (AMD EPYC).", "relaxation of the likeliest forms by B3LYP-D4 in C-PCM water, in PySCF (28 atoms): 3,370 s on 16 vCPUs (AMD EPYC).", "def2-TZVPD single points in PySCF, in four functionals in SMD water, and in ωB97M-V also in C-PCM and a vacuum, 4 runs (28 atoms): 1,392 to 1,928 s each on 8 vCPUs (AMD EPYC, Intel Xeon).", "vibrations by B3LYP-D4 in C-PCM water, in PySCF (28 atoms): 1,272 s on 32 vCPUs (AMD EPYC).", "relaxation with outer waters by B3LYP-D4 in C-PCM water, in PySCF, 2 runs (64 atoms): 1,663 to 2,334 s each on 32 vCPUs (AMD EPYC, Intel Xeon)."]}